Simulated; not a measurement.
{"what": "The passage of one Na atom through graphene with a six-atom hole (one ring).", "series": ["Metals through graphene with a six-atom hole (one ring) (the metal changes)", "Na through openings in graphene (the opening changes)", "Na through sheets with a six-atom hole (one ring) (the sheet changes)"], "method": "Plane-wave PAW DFT in our DFT code, with a smooth cutoff about 390 eV, Gaussian smearing of 0.05 eV, a dipole correction and a search for lower electronic states at each minimum and top. Structures, and every value that names no other method, are from r²SCAN+rVV10 on a shifted 2×2 k-mesh, at its own lattice constant. The values of HSE06+rVV10, rev-vdW-DF2, RPBE are single points at those structures, and not their own minima or saddles. HSE06's rVV10 has our DFT code's own fitted damping. RPBE has no dispersion. Each value under energies includes the change that r²SCAN+rVV10 gave on a shifted 4×4 k-mesh. The periodic cell is neutral, with one guest, and the sheet free-standing, with no substrate, metal film or field. Energies are static, with no zero-point or thermal terms, and with collinear spin and no spin–orbit coupling.", "search": "The learned potential PET-MAD-S 1.6 proposed the structures: it dropped the atom on up to ten spots of each face (or of one, where they're alike) and put it at 16 random places in the sheet, all within 3.4 Å of the defect's middle. The minima and tops given here were then relaxed in r²SCAN+rVV10, with every atom free and the cell fixed, the tops by a climbing elastic band. The atom was also dropped into the widest channel in r²SCAN+rVV10 itself. The path is the lowest over all those hops, which may be joined through copies by symmetry. Hops that looked far lower than the highest weren't climbed. No path was tried on which the atom stays behind in place of one of the sheet's, so a lower route may exist.", "lab_check": "The barriers are unchecked, as we found no measured one for a metal's passage through a known opening. Against related measurements, mostly on supported sheets or bulk crystals, r²SCAN+rVV10 missed two of our marks. Taking a top under the free atom's energy plus 0.3 eV as passable, it gave 4 of 5 reported outcomes (3 of them inferred with DFT's help), but not the only one that was blocked, Au at bilayer silica. For K on graphene it gave a binding 46% (0.46 eV) stronger, and a height just over 7% lower, than those on graphite, against marks of 25% and 7%. It met our marks on 6 bond lengths in graphene's holes (1.2% off on average; 4 are EXAFS fits of N-doped carbon powders) and on adatoms' sites and magnetism (5 of 6 right, but not Co's site).", "known_errors": "The search can miss a lower path or minimum. A second one, with other random starts and twice the effort, moved 5 of 58 random cases' barriers by over 0.1 eV: one down by 0.4 eV (53%), and four up by 8 to 14%. Another learned potential led DFT to a barrier over 0.1 eV lower in 2 of 27 (by 4 to 5%), and to such a deeper minimum in 1 of 28 (by 7% of its binding). Cells about twice as large moved 10 barriers by 0.05 eV on average (1.5% of their mean, but 45% of the smallest), and their binding energies by up to 7%, though the cases that depend most on the k-mesh weren't among them. In 4 cases VASP, on the same structures, differed by up to 0.02 eV in the barrier (at most 8%) and up to 0.13 eV in the binding energy (29% of that one).", "definitions": "A minimum counts if the guest has pulled none of the sheet's atoms from its place and lies within 4.2 Å of the defect's axis, or else only where no other was found. A landing is the lowest such one that an atom dropped from that side relaxed into, which can lie within the sheet, or at which the proposed paths stopped at over 0.5 Å from the middle on that side, if the way from there has the same top. A barrier is the path's top over that landing, so it leaves out the energy to get away again afterwards. The binding energy is the free atom's and the empty sheet's, less that of the deepest minimum that counts, which needn't lie on the path. A height is over the sheet's middle plane, as that lies about the atom. The solid metal is bcc Na.", "empty_sheet": {"cell": "C66", "unstrained_lattice_constant_A": 2.455, "faces_are_alike": true, "widest_straight_channel_radius_to_the_nuclei_A": 2.92, "buckling_A": 0.0, "cell_moment_muB": {"r²SCAN+rVV10": 0.0, "HSE06+rVV10": 0.0, "rev-vdW-DF2": 0.0, "RPBE": 0.0}, "work_function_of_the_upper_face_eV": 4.36, "about": "This is the lowest form that was found from starts near the plain cut. One whose atoms have hopped to other sites could be lower.", "largest_move_as_the_opening_relaxed_A": 0.09}, "free_atom_moment_muB": {"r²SCAN+rVV10": 1.0, "HSE06+rVV10": 1.0, "rev-vdW-DF2": 1.0, "RPBE": 1.0}, "outcome": "From above the atom relaxes as far as it does from below, so no barrier was found on the way in. What holds it back is the depth of its minimum. In r²SCAN+rVV10 the opening holds the atom 2.2 eV more tightly than the perfect sheet does, so getting away costs more than passing.", "energies": {"barrier_from_above_eV": {"r²SCAN+rVV10": 0.0}, "binding_energy_eV": {"r²SCAN+rVV10": 3.13, "HSE06+rVV10": 3.13, "rev-vdW-DF2": 3.45, "RPBE": 3.09}, "deepest_minimum_over_the_solid_metal_eV": {"r²SCAN+rVV10": -2.0}, "deepest_minimum_over_an_adatom_on_the_perfect_sheet_eV": {"r²SCAN+rVV10": -2.21, "HSE06+rVV10": -2.33, "rev-vdW-DF2": -2.74, "RPBE": -2.65}}, "agreement": {"binding_energy": "The 4 functionals span 0.36 eV (12% of r²SCAN+rVV10's value), and agree on the sign."}, "landing_from_above": {"height_A": -0.0, "nearest_neighbours_A": {"C": [2.52]}, "guest_hirshfeld_moment_muB": 0.01, "guest_bader_charge_e": 0.86, "largest_move_of_a_sheet_atom_A": 0.11, "cell_moment_muB": {"r²SCAN+rVV10": 1.0, "HSE06+rVV10": 1.0, "rev-vdW-DF2": 1.0, "RPBE": 1.0}, "work_function_of_the_upper_face_eV": 4.3}, "structures": {"about": "Cartesian positions in Å, from r²SCAN+rVV10, of the guest and of 24 of the sheet's atoms about its way.", "cell": [[14.728, 0.0, 0.0], [-7.364, 12.755, 0.0], [0.0, 0.0, 14.0]], "empty": ["C -1.22 3.55 0.00", "C 0.00 2.92 0.00", "C -1.23 4.97 0.00", "C 2.46 -2.83 0.00", "C 2.53 -1.46 0.00", "C 2.53 1.46 0.00", "C 3.68 0.71 0.00", "C 1.22 3.55 0.00", "C 2.46 2.83 0.00", "C 1.23 4.97 0.00", "C 3.68 -0.71 0.00", "C -3.69 -3.55 0.00", "C -4.92 -1.42 0.00", "C -4.92 1.42 0.00", "C -3.68 0.71 0.00", "C -2.46 -2.83 0.00", "C -1.22 -3.55 0.00", "C -3.68 -0.71 0.00", "C -2.53 -1.46 0.00", "C -2.53 1.46 0.00", "C -3.69 3.55 0.00", "C -2.46 2.83 0.00", "C 0.00 -2.92 0.00", "C 1.22 -3.55 0.00"], "landing_from_above": ["Na -0.25 0.15 -0.01", "C -1.23 3.54 -0.01", "C -0.01 2.91 -0.01", "C -1.23 4.96 0.00", "C 2.46 -2.83 0.01", "C 2.53 -1.46 0.01", "C 2.53 1.47 0.01", "C 3.68 0.72 0.01", "C 1.21 3.55 0.00", "C 2.45 2.84 0.00", "C 1.22 4.97 0.00", "C 3.68 -0.71 0.01", "C -3.69 -3.54 -0.01", "C -4.91 -1.42 -0.01", "C -4.91 1.42 0.00", "C -3.66 0.73 -0.01", "C -2.47 -2.82 -0.01", "C -1.23 -3.54 -0.01", "C -3.68 -0.70 -0.01", "C -2.52 -1.45 -0.01", "C -2.43 1.40 -0.01", "C -3.69 3.54 0.00", "C -2.47 2.80 -0.01", "C 0.00 -2.93 0.00", "C 1.22 -3.55 0.00"]}, "run_times": ["relaxation with r²SCAN+rVV10 in our DFT code (2 atoms): 4 s on 8 vCPUs (AMD EPYC).", "starting structures, relaxed by the learned potential PET-MAD-S 1.6 (66 atoms): 50 s on 4 vCPUs (AMD EPYC).", "r²SCAN+rVV10 relaxations in our DFT code, with searches for lower electronic states, 22 runs (66 to 67 atoms): 134 to 417 s each on 16 vCPUs (AMD EPYC, Intel Xeon).", "a search for resting places and paths, by the learned potential PET-MAD-S 1.6 (67 atoms): 117 s on 8 vCPUs (AMD EPYC).", "single points in our DFT code, with searches for lower electronic states, by r²SCAN+rVV10, rev-vdW-DF2, RPBE, 3 runs (1 to 67 atoms): 38 to 578 s each on 16 vCPUs (AMD EPYC).", "HSE06+rVV10 single point in our DFT code, started from r²SCAN+rVV10's, with searches for lower electronic states, 3 runs (1 to 67 atoms): 14 to 37 s each on one H200.", "r²SCAN+rVV10 relaxation of the solid metal in our DFT code (1 atoms): 13 s on 8 vCPUs (AMD EPYC)."]}